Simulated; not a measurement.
{"formula": "Ca2CoWO6", "space_group": "P2_1/c", "property": "band gap", "method": {"name": "HSE06, without phonons or spin–orbit coupling, but for the values that name the coupling", "program": "dft", "known_error": "In our tests on 44 magnetic insulators of 3d metals, HSE06 missed the measured gap, mostly an edge of absorption, by 0.7 eV on average, and was usually too wide."}, "notes": ["Whether the gap is direct is judged in the zone of the magnetic cell, which is twice as large as the crystal's primitive cell and folds its bands.", "Excitations within a partly filled d shell can absorb light far below this gap.", "That is with the moments along c, and is only an estimate, since a magnet's band edges may be other states in the two methods.", "The remaining notes are on the crystal's structure and ground state.", "r²SCAN+U can choose the wrong magnetic order, or give one to a crystal that really has none."], "structure": {"cell": {"a": 5.405, "b": 5.59, "c": 9.392, "beta": 124.8}, "sites": [["Ca", "4e", 0.2336, 0.0555, 0.7474], ["Co", "2a", 0, 0, 0], ["W", "2d", 0.5, 0, 0.5], ["O", "4e", 0.1677, 0.1923, 0.4549], ["O", "4e", 0.2596, 0.7172, 0.4469], ["O", "4e", 0.3555, 0.0317, 0.2608]], "relaxed_in": "r²SCAN+U (U = 2.3 eV on Co and 3 eV on W)", "starting_structure": "a measured one from the Crystallography Open Database"}, "values": {"band_gap_eV": 3.59, "gap_type": "indirect", "least_direct_gap_eV": 3.67, "band_gap_with_spin_orbit_eV": 3.5, "sizes_of_the_largest_moments_within_atomic_spheres_μB": {"Co": 2.63}}, "ground_state": {"method": "r²SCAN+U", "program": "dft", "energy_above_hull_meV_per_atom": 0, "band_gap_eV": 2.86, "band_gap_with_spin_orbit_eV": 2.78, "magnetic_order": "antiferromagnetic"}, "notes_on_the_results": {"notes": ["The gap with spin–orbit coupling is HSE06's, less the 0.09 eV that the coupling takes from the gap in r²SCAN+U on this structure."]}, "run_times": {"this_property": ["HSE06 single point with band energies (40 atoms, 16 k-points, bands at 2 k-points, spin-polarised): 13 min on 32 vCPUs (AMD EPYC)."]}}